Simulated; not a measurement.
{"formula": "MnV4S8", "space_group": "P6_3/mmc", "property": "electric field gradients and quadrupole couplings", "method": {"name": "r²SCAN", "program": "dft", "known_error": "In our tests on 74 crystals, none a known magnet or with a U, 83 quadrupole couplings lay typically 10% from the measured ones, but small ones can be far off, and in four salts with nearly degenerate d orbitals Fe's Mössbauer splittings were mostly 1.6 to 3 times too large."}, "notes": ["The gradients are for atoms at rest. Vzz is the tensor's principal value of largest size. A coupling is the size of eQVzz/h, for the isotope's tabulated quadrupole moment Q (Stone, IAEA, INDC(NDS)-0833, 2021). A site's number counts its element's sites in the structure's order.", "The remaining notes are on the crystal's structure and ground state.", "r²SCAN can choose the wrong magnetic order, or give one to a crystal that really has none."], "caution": "Some of these results are doubtful; see the notes after them.", "structure": {"cell": {"a": 6.437, "c": 12.423}, "sites": [["Mn", "2a", 0, 0, 0], ["V", "2b", 0, 0, 0.25], ["V", "6h", 0.4935, 0.987, 0.25], ["S", "4f", "1/3", "2/3", 0.1295], ["S", "12k", 0.1682, 0.3364, 0.6327]], "relaxed_in": "r²SCAN", "starting_structure": "a guess, made by putting other elements into another crystal's structure, and relaxing or resizing it with learned potentials"}, "values": {"sites": {"Mn": {"Vzz_1e21_V_per_m2": -2.31, "asymmetry": 0.17, "isotope": "55Mn", "quadrupole_coupling_size_MHz": 18.4, "highest_NQR_line_MHz": 5.5}, "V1": {"Vzz_1e21_V_per_m2": -3.64, "asymmetry": 0.9, "Vzz_axis": "along c", "isotope": "51V", "quadrupole_coupling_size_MHz": 4.58, "highest_NQR_line_MHz": 0.897}, "V2": {"Vzz_1e21_V_per_m2": -4.29, "asymmetry": 0.68, "Vzz_axis": "along c", "isotope": "51V", "quadrupole_coupling_size_MHz": 5.4, "highest_NQR_line_MHz": 1.1}, "S1": {"Vzz_1e21_V_per_m2": -4.56, "asymmetry": 0.04, "isotope": "33S", "quadrupole_coupling_size_MHz": 7.65, "highest_NQR_line_MHz": 3.83}, "S2": {"Vzz_1e21_V_per_m2": -3.66, "asymmetry": 0.32, "isotope": "33S", "quadrupole_coupling_size_MHz": 6.14, "highest_NQR_line_MHz": 3.13}}}, "ground_state": {"method": "r²SCAN", "program": "dft", "energy_above_hull_meV_per_atom": 28, "magnetic_order": "antiferromagnetic"}, "notes_on_the_results": {"notes": ["By Löwdin's projections, V1's d orbitals hold 3.87 electrons, and dxy + dx²−y² − (dxz + dyz)/2 − dz² is −0.07, with z along the axis of Vzz; V2's d orbitals hold 3.87 electrons, and dxy + dx²−y² − (dxz + dyz)/2 − dz² is −0.10, with z along the axis of Vzz. These counts move charge from anions to cations, so they compare only between sites with like neighbours, and to about 0.03 electron. A positive imbalance makes Vzz more positive, but uneven p orbitals, which aren't counted, often outweigh it.", "The gradients are those of the magnetic state, whose order, uneven filling of the orbitals or slight distortion can give a site a gradient or an asymmetry that the structure's symmetry forbids. Where it makes a site's atoms differ, the largest is given. Vzz runs from −3.66 to −3.01 at S2. An NQR line leaves out the hyperfine field of that order, which would split it.", "Where the asymmetry is near 1, Vzz's sign and axis say little.", "The remaining notes are on the crystal's structure and ground state.", "Another structure of this formula, one built by analogy in space group P-1, lies 28 meV per atom below the crystal.", "In its magnetic order, a distortion shifts atoms by up to 0.05 Å, which is averaged out in the structure that is given.", "Calculated moments can open a gap as narrow as this crystal's in one that is really a metal, as r²SCAN's do in TaSe₂, though a real gap may also be wider."]}, "run_times": {"this_property": ["r²SCAN single point with electric field gradients (52 atoms, 128 k-points, spin-polarised): 3.1 min on 16 vCPUs (AMD EPYC).", "r²SCAN single point (52 atoms, 128 k-points, spin-polarised): 3.7 min on 16 vCPUs (AMD EPYC).", "Together these used 1.8 vCPU-hours."]}}